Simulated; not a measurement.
{"material": "amorphous Ni₅₅Hf₂₅Zr₂₀", "family": "amorphous metals", "design": {"base": "Ni", "second": "Zr", "second_percent": 20, "third": "Hf", "third_percent": 25, "fourth": null, "fourth_percent": 0}, "nominal_atomic_percent": {"Hf": 25.0, "Ni": 55.0, "Zr": 20.0}, "method": "The learned potential PET-MAD-S 1.6 cooled 6 melts of about 100 atoms (starting temperature 2100 to 2400 K) at 17 to 19 K/ps, with its pressure corrected to DFT's, to 45% of their starting temperature, and then to 300 K in a few ps. r²SCAN then relaxed each glass's atoms and volume at 0 K. So fast a quench leaves more disorder than a real glass has, and the composition may really crystallise or unmix. VASP then calculated the cells in r²SCAN at one k-point, without spin. A cell counts as relaxed if no force is over 0.15 eV/Å. For the moduli, our DFT code relaxed the atoms of each cell further, to a tolerance of 0.01 eV/Å, in r²SCAN at one k-point, at VASP's volume and with spin treated as in VASP. In the cells that gave moduli, no atom moved by more than 0.04 Å. Our DFT code then relaxed the atoms again under each of six strains, at ±1%. A cell gives no moduli if an atom then moves by over 0.15 Å. The cells that stay elastic may be stiffer than the others. A standard error from two or three cells can be far too small. One k-point is coarse for a metal, so a finer mesh could move the moduli either way. The moduli are Voigt's averages, an upper bound. Neighbours are counted within the mean of their solid-angle shells, and their means are over the atoms. The mean bond length averages each kind of bond's median. In the list of neighbours alone, the pairs of Hf and Zr with any metal are instead counted up to the first minimum in each pair's radial distribution function, pooled over our metallic glasses: 4.02 Å for Hf–Hf, 3.62 Å for Hf–Ni, 4.12 Å for Hf–Zr, 3.74 Å for Ni–Zr and 4.18 Å for Zr–Zr. Those minima are broad, and cutoffs that were 0.1 Å shorter would lower the count around Hf by 2% and Zr by 1%. The longest of those pairs needn't touch. The solid-angle shells leave out a large atom's furthest neighbours, so the mean coordination number is under this list's average of 13.2, and the mean bond length is shorter than it would be over this list's pairs. Counts up to those minima weren't in the check against measurements. The formation energy is from the elements' crystals and molecules, whose runs had their own cutoff and k-meshes, with no correction.", "check_against_measurements": {"summary": "Against measurements on amorphous metals, this method's mean error, and its root-mean-square error in a change, were: density 3% high and 9% (31 cases); Young's modulus 9% low and 17% (58 cases, and 2 with no value). Over amorphous materials of all sorts, they were 1% high and 2% for 50 bond lengths, and 1% high and 13% for 53 coordination numbers. No formation energy or thermal conductivity was compared. Magnetisations were compared almost only for alloys rich in Fe, Co and Ni. The spins start parallel, so a dilute alloy can keep a moment here and really be no ferromagnet, as Co₄₅Y₅₅ did, with 0.12 T. Moduli for which DFT relaxed the atoms under strain, as here, weren't compared with measurements. In those that were, a learned potential proposed how the atoms shift, which relaxes them less fully, and so gives stiffer values. So this record's method is probably further below measured moduli, on average, than that comparison shows.", "properties": {"density": {"bar": "missed, with an error in a change of 9%, against a bar of 5.5% and 80% for predicting no change", "least_change_taken_as_resolved": "10%"}, "Young's modulus": {"bar": "unchecked", "least_change_taken_as_resolved": "22%"}}}, "density_g_per_cm3": {"mean": 10.144, "standard_error": 0.004, "cells": 6}, "youngs_modulus_gpa": {"mean": 82.721, "standard_error": 5.49, "cells": 3}, "mean_coordination": {"mean": 12.003, "standard_error": 0.056, "cells": 6}, "mean_bond_length_angstrom": {"mean": 2.801, "standard_error": 0.002, "cells": 6}, "formation_energy_ev_per_atom": {"mean": -0.353, "standard_error": 0.003, "cells": 6}, "reuss_lower_bound_on_youngs_modulus_gpa": 76.284, "neighbours": {"Hf": {"Hf": {"number": 3.853, "median_distance_angstrom": 3.291}, "Ni": {"number": 8.1, "median_distance_angstrom": 2.691}, "Zr": {"number": 3.727, "median_distance_angstrom": 3.337}}, "Ni": {"Hf": {"number": 3.682, "median_distance_angstrom": 2.691}, "Ni": {"number": 4.394, "median_distance_angstrom": 2.597}, "Zr": {"number": 2.942, "median_distance_angstrom": 2.748}}, "Zr": {"Hf": {"number": 4.658, "median_distance_angstrom": 3.337}, "Ni": {"number": 8.092, "median_distance_angstrom": 2.748}, "Zr": {"number": 3.417, "median_distance_angstrom": 3.351}}}, "notes_on_the_results": {"remarks": ["Cell 2 gave no elastic constants. An atom moved by over 0.15 Å under a strain of 1%, which doesn't count as elastic.", "Cell 3 gave no elastic constants. An atom moved by over 0.15 Å under a strain of 1%, which doesn't count as elastic.", "Cell 4 gave no elastic constants. An atom moved by over 0.15 Å under a strain of 1%, which doesn't count as elastic."]}, "run_times": ["tight r²SCAN relaxation in our DFT code, 6 runs (100 atoms): 51 to 101 s each on 16 vCPUs (AMD EPYC, Intel Xeon).", "r²SCAN relaxations in our DFT code at a strain of each sign, 27 runs (100 atoms): 72 to 265 s each on 16 vCPUs (AMD EPYC, Intel Xeon)."]}